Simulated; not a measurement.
{"formula": "V2GeC", "space_group": "P6_3/mmc", "property": "the elastic constants, and the bulk, shear and Young's moduli", "method": {"name": "small strains, starting from the crystal as relaxed in optB88-vdW", "program": "VASP 6.6.1", "run_in": "optB88-vdW", "as_run": ["VASP strained the relaxed crystal, in optB88-vdW."], "in_general": "The cell is strained slightly along each independent direction, its atoms are relaxed, and the elastic constants are read from the stresses, in the ground state's own method and magnetic order. The moduli are Hill's means for a dense polycrystal at 0 K. They say how a perfect crystal gives at first, and nothing of when it yields or breaks. Our DFT code, VASP or ABINIT gives the forces and stresses, and our own scripts fit the constants to them. Outside our DFT code they also relax the atoms, and they correct VASP's stress for its cutoff."}, "notes": ["VASP strained the relaxed crystal, in optB88-vdW."], "values": {"bulk_modulus_in_GPa": 180, "shear_modulus_in_GPa": 99, "Young's_modulus_in_GPa": 251}, "structure": {"cell": {"a": 3.017, "c": 12.105}, "sites": [["V", "4f", "1/3", "2/3", 0.5881], ["Ge", "2c", "1/3", "2/3", 0.25], ["C", "2a", 0, 0, 0]], "relaxed_in": "optB88-vdW", "starting_structure": "a calculated one from the Materials Project"}, "notes_on_the_results": {"notes": ["Elastic constants in GPa (atoms relaxed under strains of about 2%, x along a and y in the plane of a and b): C₁₁ = 284, C₁₂ = 123, C₁₃ = 134, C₃₃ = 274, C₄₄ = 145.", "A polycrystal, by Hill's mean: bulk modulus 180 GPa, shear modulus 99.2 GPa, Young's modulus 251 GPa, Poisson's ratio 0.27."]}, "run_times": {"this_calculation": ["The learned potential PET-OMat, finite-difference Hessian to precondition DFT's relaxation, 4 runs (8 atoms): 8 to 9 s each on 4 vCPUs (Intel Xeon), summing to 33 s.", "VASP, optB88-vdW relaxation in a fixed cell for the elastic constants, 4 runs (8 atoms, 2,904 k-points): from 8.7 min to 48 min (both of those: 3 steps) on 16 vCPUs, summing to 91 min.", "Together these used 24 vCPU-hours."]}}